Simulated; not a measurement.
{"series": "Si on W's site in different crystals", "what_changes": "the host, in order of its band gap", "about": "These values are gathered from the members' own records, and the series may have further members that aren't given here. A pair of members is compared in the methods that have both. The methods disagree on it if two put it in opposite orders, each by more than any stated margin, and it's otherwise too close to tell if one is within that margin. Signs are counted likewise. A percentage is null where the mean size is within the margin. Agreement between methods doesn't show that they're right.", "quantities": [{"quantity": "the acceptor level, at which it turns negative, in eV above the valence-band top", "methods_and_checks": ["Each member is one guest atom in a supercell at one k-point, corrected for the cell's size, and usually by a larger cell in r²SCAN, which in narrow gaps has four. With VASP its structures were searched for in PBEsol and relaxed in r²SCAN, with rVV10 where that is named. The hybrids HSE06 and DD-RSH-CAM, in our DFT code, start mainly from those and from each other's, and r²SCAN's levels are set against HSE06's band edges, so the three aren't independent. Spin–orbit coupling is left out. Where an element has several sites, members may be on different ones. A value that isn't settled is left out, and the members' own records have further doubts. On 104 measured levels r²SCAN was 14% of the gap off on average, which passed our mark. It missed on 3d metals on a site and in Ge. On 105 measured levels HSE06 was 13% of the gap off on average, which passed our mark. It missed on 3d metals on a site, on interstitials and in Ge. On 98 measured levels DD-RSH-CAM was 16% of the gap off on average, which passed our mark. It missed on 3d metals on a site, on interstitials, in Ge, on single acceptors, on interstitial hydrogen and on 3d metals. The tests of the method as it's run here weren't blind: the calculation, and our rules for which values count, were refined after results on those cases had been seen, though nothing was fitted to them. In earlier blind tests against measurement, all three passed our mark on hydrogen and missed it on single donors, and r²SCAN passed it on 3d metals and missed it on single acceptors. A level in the gap is never negative, so the tally of signs says nothing here."], "members": [{"member": "WSe2 (P6_3/mmc)", "r²SCAN+rVV10": 0.41, "HSE06": 0.32, "DD-RSH-CAM": 0.35}, {"member": "WS2 (P6_3/mmc)", "r²SCAN+rVV10": 0.45, "HSE06": 0.26, "DD-RSH-CAM": 0.3}], "agreement": {"margin": 0.05, "all methods": {"on_each_member's_sign": {"agree": 2, "disagree": 0}, "on_each_pair's_order": {"agree": 0, "disagree": 0, "too_close_to_tell": 1}}, "HSE06 against r²SCAN+rVV10": {"on_each_member's_sign": {"agree": 2, "disagree": 0}, "on_each_pair's_order": {"agree": 0, "disagree": 0, "too_close_to_tell": 1}, "mean_difference": -0.14, "mean_absolute_difference_as_percent_of_the_mean_size": 32.6, "mean_absolute_difference_in_changes_between_members_as_percent_of_their_mean_size": null}, "DD-RSH-CAM against r²SCAN+rVV10": {"on_each_member's_sign": {"agree": 2, "disagree": 0}, "on_each_pair's_order": {"agree": 0, "disagree": 0, "too_close_to_tell": 1}, "mean_difference": -0.105, "mean_absolute_difference_as_percent_of_the_mean_size": 24.4, "mean_absolute_difference_in_changes_between_members_as_percent_of_their_mean_size": null}}}, {"quantity": "formation energy from the elements at 0 K, with the Fermi level in mid-gap, in eV", "methods_and_checks": ["The guest comes from its element at 0 K, and any atom that it replaces returns to its own, so no compound limits their chemical potentials. The Fermi level is in the middle of HSE06's gap, and each method has its own lowest charge there. The elements have r²SCAN's structures and magnetic orders in each method, but for weak moments and moves worth under 0.05 eV, and any change that r²SCAN found in a larger supercell is added in each. Unless it's noted otherwise, the r²SCAN and rev-vdW-DF2 values are VASP's, shifted by our DFT code's difference from it on single points in r²SCAN. The HSE06 value comes from the same code and supercells as its levels, with no dispersion forces. The rev-vdW-DF2 value comes from single points in VASP on r²SCAN's structures and spins, at each charge within 0.5 eV of the lowest in r²SCAN. HSE06's and rev-vdW-DF2's formation energies haven't been checked against measurements."], "members": [{"member": "WSe2 (P6_3/mmc)", "note": "HSE06's value rests on elemental W, and a hybrid is poorly suited to a metal with partly filled d bands.", "r²SCAN+rVV10": 3.4, "HSE06": 3.5, "rev-vdW-DF2": 3.3}, {"member": "WS2 (P6_3/mmc)", "note": "HSE06's value rests on elemental W, and a hybrid is poorly suited to a metal with partly filled d bands.", "r²SCAN+rVV10": 3.79, "HSE06": 3.64, "rev-vdW-DF2": 3.64}], "agreement": {"margin": 0.1, "all methods": {"on_each_member's_sign": {"agree": 2, "disagree": 0}, "on_each_pair's_order": {"agree": 1, "disagree": 0}}, "HSE06 against r²SCAN+rVV10": {"on_each_member's_sign": {"agree": 2, "disagree": 0}, "on_each_pair's_order": {"agree": 1, "disagree": 0}, "mean_difference": -0.025, "mean_absolute_difference_as_percent_of_the_mean_size": 3.5, "mean_absolute_difference_in_changes_between_members_as_percent_of_their_mean_size": 64.1}, "rev-vdW-DF2 against r²SCAN+rVV10": {"on_each_member's_sign": {"agree": 2, "disagree": 0}, "on_each_pair's_order": {"agree": 1, "disagree": 0}, "mean_difference": -0.125, "mean_absolute_difference_as_percent_of_the_mean_size": 3.5, "mean_absolute_difference_in_changes_between_members_as_percent_of_their_mean_size": 12.8}}}]}